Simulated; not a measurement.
{"formula": "BaPbSi2O6", "space_group": "Cmcm", "property": "relaxed structure and formation energy", "method": {"name": "r²SCAN", "program": "dft", "known_error": "On oxides and halides in our tests, it missed measured formation enthalpies by 0.07 eV per atom and volumes by 1% on average. Its competing phases and elements may have used one too. Put on one zero, their energies agreed within 0.13 meV per atom in nine of ten, but about one magnetic run in fifty ended in another state."}, "notes": ["A learned potential took the relaxation's first steps, and DFT finished it. No distortion of lower symmetry was looked for, except any that an order of spins or orbitals brings, so the crystal may be unstable against one.", "The values with spin–orbit coupling rest on a further run, with no atom moved. All the others leave it out. In our tests on four compounds of Pb, formation energies lay 0.12 eV per atom below measured enthalpies on average without the coupling, and 0.03 below with it.", "The hull is built from a list of measured and predicted phases of these elements, in the same method. Most of those were relaxed by a learned potential and then loosely by DFT, which in a few left the potential's cell as it was.", "Without spin–orbit coupling, which lowers free atoms of Tl, Pb, Bi and Po, the cohesive energy is too high.", "A label such as O1 counts that element's sites, in the structure's order.", "The formation energy is relative to bcc Ba, fcc Pb, diamond Si and O₂ molecules.", "Our list of phases has no other structure of this formula, so none was compared.", "The gap in r²SCAN is typically 20 to 30% too narrow, by our tests.", "With spin–orbit coupling a gap in r²SCAN is usually too narrow, so it needn't be nearer the real one than the gap without."], "structure": {"cell": {"a": 5.527, "b": 15.481, "c": 7.326}, "sites": [["Ba", "4c", 0, 0.281, 0.25], ["Pb", "4c", 0, 0.5743, 0.25], ["Si", "8f", 0, 0.1043, 0.5298], ["O", "4a", 0, 0, 0], ["O", "4c", 0, 0.876, 0.25], ["O", "16h", 0.2422, 0.1476, 0.0504]], "relaxed_in": "r²SCAN", "before_relaxation": {"source": "a measured one from the Crystallography Open Database", "space_group": "Cmcm", "cell": {"a": 5.509, "b": 15.45, "c": 7.287}, "sites": [["Ba", "4c", 0, 0.2808, 0.25], ["Pb", "4c", 0, 0.5737, 0.25], ["Si", "8f", 0, 0.1036, 0.5303], ["O", "4a", 0, 0, 0], ["O", "4c", 0, 0.8768, 0.25], ["O", "16h", 0.2422, 0.1466, 0.0506]]}}, "values": {"formation_energy_eV_per_atom": -2.824, "energy_above_hull_meV_per_atom": 0, "cohesive_energy_eV_per_atom": 5.95, "band_gap_eV": 4.41, "gap_is_direct": false, "least_direct_gap_eV": 4.6, "density_g_per_cm3": 5.26, "volume_Å3_per_atom": 15.67, "magnetic_order": "none", "formation_energy_with_spin_orbit_eV_per_atom": -2.796, "band_gap_with_spin_orbit_eV": 4.21, "least_direct_gap_with_spin_orbit_eV": 4.42, "dimensions_of_bonding": 3, "is_polar": false, "nearest_neighbours_Å": {"Si–O": 1.61, "Pb–O": 2.33, "Ba–O": 2.85}, "neighbours": {"Ba": "10 O (4 at 2.85, 4 at 2.86 and 2 at 3.13 Å)", "Pb": "4 O at 2.33 Å [PbO₄, all to one side, with angles of 75, 78 and 122°]", "Si": "4 O (2 at 1.61, 1 at 1.63 and 1 at 1.64 Å) [SiO₄ tetrahedron, angles 106 to 113°]", "O1": "2 Si at 1.63 Å (180° apart)", "O2": "2 Si at 1.64 Å (159° apart) and 2 Ba at 3.13 Å", "O3": "1 Si at 1.61 Å, 1 Pb at 2.33 Å (Si–O–Pb 122°) and 2 Ba at 2.85 and 2.86 Å"}, "shortest_distances_of_other_pairs_Å": {"Si–Si": 3.23, "Ba–Si": 3.42, "Pb–Si": 3.47}, "lowest_mixture_of_other_formulas": [{"formula": "BaSiO3", "space_group": "C2/c", "share_of_atoms": 0.5, "formation_energy_eV_per_atom": -3.243, "structure_is_from": "the Materials Project"}, {"formula": "PbSiO3", "space_group": "P2/c", "share_of_atoms": 0.5, "formation_energy_eV_per_atom": -2.371, "structure_is_from": "the Materials Project"}], "energy_above_that_mixture_meV_per_atom": -18}, "measured": ["Measured at an unlisted temperature: a = 5.509 Å, b = 15.450 Å and c = 7.287 Å (source paper unknown; COD 7056078). The relaxed volume is 1.1% larger. In the measured cell, the relaxed fractional coordinates put every atom within 0.02 Å of its measured place.", "Measured: volume 15.51 Å³/atom (296 K, diffraction)."], "notes_on_the_results": {"notes": ["Through its 10 O, Ba shares edges with 4 Ba, 4 Pb and 6 Si, and corners with 2 Ba. Through its 4 O, Pb shares edges with 4 Ba, and corners with 4 Si. Through its 4 O, Si shares edges with 3 Ba, and corners with 2 Pb and 2 Si (Si–O–Si 159 to 180°).", "The relaxed crystal is itself among the listed phases, and the Materials Project or the COD lists a sample in its space group.", "No moments survive from a start with parallel spins.", "The band gap is indirect, from the zone-boundary point k = (0.5, 0.5, 0) to a point near k = (0, 1, 0.24). The least direct gap lies at a point near k = (0, 1, 0.32). Here k is in the reciprocal axes of the conventional cell."]}, "run_times": {"relaxation_and_ground_state": ["r²SCAN single point, 3 runs (20 atoms): from 10 s (24 k-points) to 27 s (36 k-points, spin-polarised) on 4 vCPUs (AMD EPYC), summing to 60 s.", "r²SCAN relaxation (20 atoms, 36 k-points, 5 steps): 8 s on 16 vCPUs (AMD EPYC).", "r²SCAN single point with band energies, 2 runs (20 atoms, 36 k-points): 9 s (bands at 34 k-points) and 12 s (bands at 49 k-points) on 16 vCPUs (AMD EPYC).", "r²SCAN+SOC single point with band energies, 2 runs (20 atoms, 24 k-points): 14 s (bands at 12 k-points) and 15 s (with a search for the band edges over many further k-points) on 16 vCPUs (AMD EPYC).", "Together these used 19 vCPU-minutes."]}}